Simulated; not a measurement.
{"formula": "Sr2P2Se6", "space_group": "P2_1/c", "property": "large polarons", "method": {"name": "r²SCAN+rVV10, by Fröhlich's model and Feynman's solution of it, from the band masses, the Born charges and the vibrations at Γ, with the response to a field in r²SCAN", "program": "dft", "known_error": "In our tests on six simple semiconductors and halides, the electrons' coupling lay within 20% of the value that follows from measurements in five (listed by Devreese, arXiv:cond-mat/0004497) and was half of it in CuCl (whose measured phonon we took from memory), and holes, edges of d or f bands and compounds of Pb, Bi or Po weren't tested."}, "notes": ["Spin–orbit coupling is left out. Where an edge is made of the levels of Se, other than s levels, it can change that carrier's mass severalfold, and the other values change with the mass.", "Masses are in electron masses, at the polar phonons' energy from each band edge, and α is the Fröhlich coupling. The model leaves out short-range forces, which can trap a carrier whatever its α.", "Here k is in the reciprocal vectors of the cell that is given.", "The remaining notes are on the crystal's structure and ground state.", "The gap in r²SCAN+rVV10 is typically 20 to 30% too narrow, by our tests."], "structure": {"cell": {"a": 6.984, "b": 7.794, "c": 11.883, "beta": 124.42}, "sites": [["Sr", "4e", 0.213, 0.1084, 0.2511], ["P", "4e", 0.1227, 0.6064, 0.0636], ["Se", "4e", 0.109, 0.1965, 0.9461], ["Se", "4e", 0.28, 0.6996, 0.959], ["Se", "4e", 0.3676, 0.0018, 0.7655]], "relaxed_in": "r²SCAN+rVV10", "starting_structure": "a measured one from the Crystallography Open Database"}, "values": {"electron_frohlich_coupling": null, "electron_polaron_binding_meV": null, "electron_polaron_mass_m_e": null, "hole_frohlich_coupling": 1.96, "hole_polaron_binding_meV": 39, "hole_polaron_mass_m_e": 1.8, "mean_longitudinal_polar_phonon_meV": 20}, "ground_state": {"method": "r²SCAN+rVV10", "program": "dft", "energy_above_hull_meV_per_atom": 0, "magnetic_order": "none"}, "notes_on_the_results": {"notes": ["ε∞ is 5.77 and ε₀ is 9.24, and 1/ε∞ − 1/ε₀, as a mean over directions, is 0.0649. The longitudinal polar modes that screen most lie between 14 and 56 meV. One mean stands for them only roughly.", "Electrons, at the zone-boundary point k = (0.5, 0, 0): the conductivity mass is 1.2, and α uses ⟨√m⟩² = 1.9. Summed over the polar modes, α is 2.40, and with a mean phonon of 20 meV the length √(ħ/2mω) is 10.1 Å. The polaron is bound by 49.0 meV, and its mass is 2.6. With the band's anisotropy, the coupling adds to the polaron's mass, to first order, as α = 3.98 would in a round band. By direction and band, the masses run from about 0.46 to 14 or more, so one mass stands for them only roughly. Another valley at a point near k = (0, 0.2, 0), 0.11 eV further from the gap, is left out. None of these numbers for the electrons counts as a value, since in some directions their band turns back short of the energy at which its mass is fitted, so that the fitted masses jump from one direction to the next.", "Holes, at the zone-boundary point k = (0.5, 0, 0): the conductivity mass is 1.2, and α uses ⟨√m⟩² = 1.2. Summed over the polar modes, α is 1.96, and with a mean phonon of 20 meV the length √(ħ/2mω) is 12.6 Å. The polaron is bound by 39.4 meV, and its mass is 1.8.", "Each band within 0.12 eV of an edge is calculated out to 0.4 Å⁻¹ from it, and interpolated smoothly between the calculated directions. The conductivity mass is from the carriers' mean squared speed in those bands, by Boltzmann's weights. Their kT is set to two fifths of the phonons' energy, so that a parabolic band's current would be carried at that energy.", "For the coupling and the range of masses, a band is taken as a parabola in each direction, which understates α and the polaron's mass where it flattens further out. Where it doesn't reach the phonons' energy, the parabola is fitted where it comes nearest to that, and is rough. In the coupling, a split-off band counts by its Boltzmann factor at 300 K, or is left out if it's over 0.04 eV away and flat in some direction. A polaron's mass is the conductivity mass times the factor that Feynman's whole solution gives for the ellipsoid that best fits its band."]}, "run_times": {"this_property": ["r²SCAN+rVV10 finite-difference Γ-point phonons with their ground state (20 atoms, 36 k-points): 5.6 min on 16 vCPUs (AMD EPYC).", "r²SCAN DFPT permittivity and Born charges with their ground state (20 atoms, 36 k-points, further k-points of its own for the field's response): 45 s on 16 vCPUs (AMD EPYC).", "r²SCAN+rVV10 single point with band energies, 7 runs (20 atoms, 24 k-points): from 8 s (bands at 9 k-points) to 28 s (bands at 105 k-points) on 16 vCPUs (AMD EPYC), summing to 94 s.", "Together these used 2.1 vCPU-hours."]}}